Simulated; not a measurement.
{"formula": "SrZnSn2", "space_group": "P2_1/m", "property": "orbital make-up of the electronic states", "method": {"name": "r²SCAN, with Löwdin's projections of the states", "program": "our DFT code", "known_error": "In our tests on 61 crystals, our DFT code and VASP agreed within 0.05 eV on a centre and 1 point on a share nine times in ten, but another choice of orbitals often changes a share by 10 to 60% of itself, and typically moves a centre by 0.1 eV, or by 0.3 for an early metal's d and 0.7 for a metal's p."}, "notes": ["Our DFT code projects the states on free atoms' orbitals, made orthogonal by Löwdin's method, and our own script averages over energy, so counts and shares are approximate.", "A shell's centre is the mean energy of the middle 80% of its filled states, over all its element's atoms, and its marks are the means around their 10% and 90% points. Its count includes its share of the bonds, so a formally empty shell has one too.", "In our tests against measurement (in arXiv:1505.05245 and arXiv:2007.11150), r²SCAN put the d states of Zn and Cd 1.6 to 3.2 eV too high.", "Energies are from the Fermi level, and states are counted down to −17 eV. A shell may have gaps between its marks, so its centre is a mean and needn't be a level. Weight in a distant band can pull a mark far out, and the centre too.", "Densities of states are of both spins, and are converged to about 5%, except beside narrow peaks and in dips. Those at the Fermi level are averaged over about 0.1 eV, so beside a steep edge they take in its tail.", "The rest of the states lies in shells that aren't named, such as most elements' outer s, or in no orbital, as between the atoms. Most metals' empty p shells aren't projected on, so their neighbours' counts and shares take in part of that weight.", "The empty d shell of Sr is projected on for the shares, and not for the counts.", "The d shell of Sr is wide enough to take in part of the neighbours' states, so its weight at the Fermi level can be too high.", "These states are calculated without spin–orbit coupling, which would split Sn 5p."], "structure": {"cell": {"a": 4.98, "b": 4.545, "c": 9.962, "beta": 104.06}, "sites": [["Sr", "2e", 0.1331, 0.25, 0.212], ["Zn", "2e", 0.3426, 0.25, 0.6549], ["Sn", "2e", 0.3732, 0.25, 0.922], ["Sn", "2e", 0.7615, 0.25, 0.5046]], "relaxed_in": "r²SCAN", "starting_structure": "a calculated one from the Alexandria database"}, "values": {"filled_shells": {"Zn 3d": {"electrons_per_atom": 10.0, "centre_eV": -7.82, "lower_mark_eV": -8.1, "upper_mark_eV": -7.5}, "Sn 5s": {"electrons_per_atom": 1.6, "centre_eV": -7.45, "lower_mark_eV": -9.7, "upper_mark_eV": -3.0}, "Sn 5p": {"electrons_per_atom": 3.4, "centre_eV": -2.67, "lower_mark_eV": -6.7, "upper_mark_eV": -0.8}}, "states_at_the_fermi_level_per_eV_per_atom": 0.23, "mean_states_per_eV_per_atom_in_ranges_from_the_fermi_level": {"−1.5 to 0 eV": 0.37, "−0.3 to 0 eV": 0.23, "0 to 0.3 eV": 0.23, "0 to 1.5 eV": 0.36}, "shares_at_the_fermi_level_percent": {"Sn 5p": 61, "Sr 4d": 21, "Sn 5s": 7, "Zn 3d": 1, "the rest": 10}, "states_at_the_fermi_level_per_eV_per_atom_of_its_element": {"Sr 4d": 0.19, "Zn 3d": 0.007, "Sn 5s": 0.034, "Sn 5p": 0.28}}, "ground_state": {"method": "r²SCAN", "program": "our DFT code", "energy_above_hull_meV_per_atom": 14, "magnetic_order": "none"}, "notes_on_the_results": {"notes": ["Within 1.5 eV of the Fermi level the density of states, per eV and atom and averaged over about 0.1 eV, is highest (0.66) at +1.25 eV. Within 1.5 eV of the Fermi level it is lowest (0.20) at +0.45 eV."]}, "run_times": {"this_property": ["Our DFT code, r²SCAN single point with density of states, 2 runs (8 atoms, 256 k-points, 1,470-point k-mesh for the density of states): 27 to 33 s each on 16 vCPUs (AMD EPYC).", "Of these, the runs added for the analysis of the shells (methods run: r²SCAN) used 7.2 vCPU-minutes.", "Of these, the runs added for the analysis of the Fermi level (methods run: r²SCAN) used 8.8 vCPU-minutes.", "A calculation may also rest on runs that weren't added for it."]}}